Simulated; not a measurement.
{"formula": "Eu6NpO12", "space_group": "R-3", "property": "effective masses", "method": {"name": "r²SCAN without spin–orbit coupling or phonons, as the bare bands' conductivity masses, averaged over each edge's carriers at 300 K", "program": "The DFT code and BoltzTraP2 26.3.1"}, "notes": ["A carrier's mass is the harmonic mean over directions.", "The distance to the next band is the least at one k-point, among the states within 0.1 eV of the edge.", "A density-of-states mass is that of one band with both spins which would hold as many carriers.", "The moments are held in their order, which a real crystal may have lost at 300 K. Another order, even of nearly the same energy, can halve or double a heavy mass.", "In reality an actinide's 5f bands are much changed by spin–orbit coupling and by correlation, which are left out, so the figures for any edge that is made of them are only a rough guide.", "Coordinates of k are in the reciprocal axes of the conventional cell.", "The remaining notes are on the crystal's structure and ground state.", "r²SCAN puts Eu's filled 4f levels too high, which narrows the gap of a compound of divalent Eu or closes it, and its volume can be 5% too small. It also binds trivalent Eu too weakly, by about 0.6 eV for each Eu atom beyond its usual error, in our test against measurement.", "A partly filled 5f shell has several states in r²SCAN, and a calculation can end in one that is up to 0.1 eV per atom above the lowest, with another gap and another ranking of the magnetic orders.", "The ground state's moments on neptunium are the spins alone, without the orbital moments that spin–orbit coupling brings. The real moments on neptunium, and their order, may be quite different, or they may vanish.", "r²SCAN puts the filled 5f levels of neptunium too high and the empty ones too low, so the real gap may be much wider than r²SCAN's, as it was by 1.5 to 2 eV in our tests of three dioxides.", "r²SCAN can choose the wrong magnetic order, or give one to a crystal that really has none."], "caution": "Some of these results are doubtful; see the notes after them.", "values": {"electron_mass_mₑ": 20, "electron_masses_by_direction_mₑ": {"in the ab plane": 17, "along c": 29}, "electron_density_of_states_mass_mₑ": 7.5, "effective_density_of_conduction_states_at_300_K_per_cm3": 5.1e+20, "conduction_bottom_at": "zone-boundary point k = (0, 1, 0.5)", "distance_to_the_next_conduction_band_of_its_spin_eV": 0.0, "distance_to_the_conduction_bottom_of_the_other_spin_eV": 1.62, "hole_mass_mₑ": 7.4, "hole_masses_by_direction_mₑ": {"in the ab plane": 6.6, "along c": 9.5}, "hole_density_of_states_mass_mₑ": 9.3, "effective_density_of_valence_states_at_300_K_per_cm3": 7.1e+20, "valence_top_at": "near k = (0.12, 0.43, 0.18)", "distance_to_the_next_valence_band_of_its_spin_eV": 0.0, "distance_to_the_valence_top_of_the_other_spin_eV": 1.16}, "structure": {"cell": {"a": 10.058, "c": 9.621}, "sites": [["Eu", "18f", 0.0437, 0.2544, 0.6475], ["Np", "3a", 0, 0, 0], ["O", "18f", 0.0319, 0.2242, 0.4003], ["O", "18f", 0.0421, 0.1945, 0.8906]], "relaxed_in": "r²SCAN", "starting_structure": "a guess, made by putting other elements into another crystal's structure, and relaxing or resizing it with learned potentials"}, "ground_state": {"method": "r²SCAN", "program": "dft", "energy_above_hull_meV_per_atom": 0, "magnetic_order": "ferromagnetic", "kind_of_order_is_decided_in_this_method": false}, "notes_on_the_results": {"notes": ["The gap of these bands, 0.31 eV, is well under HSE06's, 3.22, so their edges may be other states than the real ones, or have other shapes.", "The remaining notes are on the crystal's structure and ground state.", "Its Eu has a moment of about 6 μB, which marks it as trivalent, or nearly so. The real trivalent ion has no moment in its ground state, since its orbital moment, which is left out here, cancels its spin. r²SCAN also puts its one empty majority-spin 4f level at or just above the Fermi level, which closes any real gap or makes it far too narrow.", "The magnetic order is undecided, since the lowest states are too close to rank with confidence."], "on_the_method": {"known_error": "We have no test on magnets or on bands as narrow as its electrons' and holes', whose masses depend strongly on the functional, and whose real carriers often hop as small polarons."}}, "run_times": {"this_property": ["r²SCAN single point with band energies, 8 runs (19 atoms, 160 k-points, spin-polarised): from 58 s (bands at 1 k-point) to 5.2 min (bands at 248 k-points) on 16 vCPUs, summing to 16 min.", "BoltzTraP2, band interpolation and Boltzmann transport (19 atoms, 13 bands, 306 irreducible k-points): 7 s on 4 vCPUs (Intel Xeon).", "Together these used 4.3 vCPU-hours."]}}